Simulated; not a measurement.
{"series": "The residual resistivity of aluminides with Ru on sites of the other element, about 6 for each 100 of all the crystal's sites", "what_changes": "the host", "about": "These values are gathered from the members' own records, and the series may have further members that aren't given here. A pair of members is compared in the methods that have both. The methods disagree on it if two put it in opposite orders, each by more than any stated margin, and it's otherwise too close to tell if one is within that margin. Signs are counted likewise. A percentage is null where the mean size is within the margin. Agreement between methods doesn't show that they're right.", "quantities": [{"quantity": "the residual resistivity, in µΩ·cm", "methods_and_checks": ["The Kubo–Greenwood formula on plane-wave DFT in VASP, with our own extrapolation from an added scattering rate η to none, in three random supercells of about 200 sites, with their atoms at rest after relaxations by a learned potential and then PBEsol. The cells' scatter leaves a value unsure by several per cent or more, in all the methods alike, so close members' order is unsure. We didn't calculate whether a crystal would hold so much disorder. We compared about 680 of our results with about 3 defects for each 100 sites, in PBEsol, with the dilute limit by another method and program, which they needn't match exactly. In hosts with ample carriers, about 530 defects with no spin gave a median of 0.99 times that limit, with four fifths between 0.78 and 1.22 times, and all between 0.3 and 2.5. Another 70 weak scatterers, whose limit is under 5 µΩ·cm, gave 0.8 to 2.3 times, and 34 that were run with spin 0.2 to 1.9. In semimetals and other hosts with few carriers, 46 gave 0.1 to 3.3 times. That leaves out the cases that we call unresolved and ten whose guests lay in another place, and no larger amount was compared. The functionals share these errors, so their spread is no bound on them. This method narrowly passed its lab check on crystals. r²SCAN (or PBEsol, for three with moments) was off by a factor of 1.32 on average, where our limit for passing is 1.35, against the measured residual resistivities of 21 crystals with 2 to 26% of vacancies or solutes. It gave 0.6 to 1.3 times the measured value, but 3.5 times for one nitride whose perfect crystal is unstable. It put in the right order all ten pairs that differ only in amount, and whose measured values differ by over 20%. None had interstitials or exchanged atoms, and none was of NiAl, TiN, Ru, Mo, Rh or Ir."], "members": [{"member": "CuAl2 (θ phase), with 6.2 for each 100 of all its sites, which is 19% of its Cu sites", "r²SCAN": 35.4, "PBEsol": 33.4, "LDA": 32.9}, {"member": "NiAl (CsCl type), with 6.1 for each 100 of all its sites, which is 12% of its Ni sites", "r²SCAN": 29.0, "PBEsol": 28.7, "LDA": 28.8}, {"member": "RhAl (CsCl type), with 6.1 for each 100 of all its sites, which is 12% of its Rh sites", "note": "In r²SCAN, PBEsol and LDA the cells differ so much that the value is over 15% unsure. In r²SCAN, PBEsol and LDA a higher range of η moves the value by over 20%. In LDA the cells have so few levels near the Fermi level that the extrapolation is doubtful."}]}]}